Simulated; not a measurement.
{"formula": "ScHf6Zr", "space_group": "Amm2", "property": "plasma frequency and Fermi velocity", "method": {"name": "r²SCAN", "program": "The DFT code and BoltzTraP2 26.3.1", "known_error": "In our tests on 28 metals, its plasma frequencies missed the measured ones by 13% in the median and were mostly too high, most of all in the magnets Fe and FeSn, at 1.7 and 2.6 times the measured."}, "notes": ["BoltzTraP2 interpolated the bands from 483 irreducible k-points. The sums over the Fermi surface are at 300 K, without spin–orbit coupling. The plasma frequency is Drude's, unscreened. All electrons are taken to have one mean free path λ, which isn't calculated. Correlations that make electrons heavier are left out."], "values": {"plasma_frequency_eV": 3.59, "rms_fermi_velocity_1e5_m_per_s": 4.32, "resistivity_times_mean_free_path_1e-16_ohm_m2": 17.0, "lowest_plasma_frequency_eV": 3.43, "highest_plasma_frequency_eV": 3.68, "resistivity_times_mean_free_path_along_best_axis_1e-16_ohm_m2": 16.8, "resistivity_times_mean_free_path_along_worst_axis_1e-16_ohm_m2": 17.2}, "structure": {"cell": {"a": 5.049, "b": 6.432, "c": 11.141}, "sites": [["Sc", "2a", 0, 0, 0], ["Hf", "2a", 0, 0, 0.4987], ["Hf", "2b", 0.5, 0, 0.3327], ["Hf", "4d", 0, 0.2476, 0.2493], ["Hf", "4e", 0.5, 0.2476, 0.5835], ["Zr", "2b", 0.5, 0, 0.8308]], "relaxed_in": "r²SCAN", "starting_structure": "a calculated one from the Alexandria database"}, "ground_state": {"method": "r²SCAN", "program": "dft", "energy_above_hull_meV_per_atom": 6, "magnetic_order": "none"}, "notes_on_the_results": {"notes": ["The plasma frequency is 3.68 eV along c, 3.65 along b and 3.43 along a, with a root mean square of 3.59. On their own k-mesh, these sums have 0.60 states per eV and atom at the Fermi level.", "The resistivity times λ is 16.8 × 10⁻¹⁶ Ω m² along c, 16.9 along b and 17.2 along a, with a harmonic mean of 17.0."]}, "run_times": {"this_property": ["r²SCAN single point with band energies (8 atoms, 252 k-points, bands at 80 k-points): 45 s on 4 vCPUs (AMD EPYC).", "r²SCAN single point with band energies, 4 runs (8 atoms, 252 k-points): from 22 s (bands at 186 k-points) to 36 s (bands at 483 k-points) on 16 vCPUs (AMD EPYC), summing to 2.0 min.", "BoltzTraP2, band interpolation and Boltzmann transport, 3 runs (8 atoms, 8 bands): from 4 s (80 irreducible k-points) to 5 s (483 irreducible k-points) on 4 vCPUs (AMD EPYC), summing to 14 s.", "Together these used 36 vCPU-minutes."]}}